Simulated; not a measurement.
{"formula": "Ca2ZnAl", "space_group": "Amm2", "property": "orbital make-up of the electronic states", "method": {"name": "r²SCAN, with Löwdin's projections of the states", "program": "our DFT code", "known_error": "In our tests on 61 crystals, our DFT code and VASP agreed within 0.05 eV on a centre and 1 point on a share nine times in ten, but another choice of orbitals often changes a share by 10 to 60% of itself, and typically moves a centre by 0.1 eV, or by 0.3 for an early metal's d and 0.7 for a metal's p."}, "notes": ["Our DFT code projects the states on free atoms' orbitals, made orthogonal by Löwdin's method, and our own script averages over energy, so counts and shares are approximate.", "A shell's centre is the mean energy of the middle 80% of its filled states, over all its element's atoms, and its marks are the means around their 10% and 90% points. Its count includes its share of the bonds, so a formally empty shell has one too.", "In our tests against measurement (in arXiv:1505.05245 and arXiv:2007.11150), r²SCAN put the d states of Zn and Cd 1.6 to 3.2 eV too high.", "Energies are from the Fermi level, and states are counted down to −17 eV. A shell may have gaps between its marks, so its centre is a mean and needn't be a level. Weight in a distant band can pull a mark far out, and the centre too.", "Densities of states are of both spins, and are converged to about 5%, except beside narrow peaks and in dips. Those at the Fermi level are averaged over about 0.1 eV, so beside a steep edge they take in its tail.", "The rest of the states lies in shells that aren't named, such as most elements' outer s, or in no orbital, as between the atoms. Most metals' empty p shells aren't projected on, so their neighbours' counts and shares take in part of that weight.", "The empty d shell of Ca is projected on for the shares, and not for the counts.", "The d shell of Ca is wide enough to take in part of the neighbours' states, so its weight at the Fermi level can be too high."], "values": {"filled_shells": {"Zn 3d": {"electrons_per_atom": 10.0, "centre_eV": -7.15, "lower_mark_eV": -7.3, "upper_mark_eV": -7.1}, "Al 3p": {"electrons_per_atom": 3.4, "centre_eV": -1.48, "lower_mark_eV": -4.1, "upper_mark_eV": -0.3}}, "states_at_the_fermi_level_per_eV_per_atom": 0.58, "mean_states_per_eV_per_atom_in_ranges_from_the_fermi_level": {"−1.5 to 0 eV": 0.61, "−0.3 to 0 eV": 0.78, "0 to 0.3 eV": 0.5, "0 to 1.5 eV": 0.64}, "shares_at_the_fermi_level_percent": {"Ca 3d": 43, "Al 3p": 31, "the rest": 26}, "states_at_the_fermi_level_per_eV_per_atom_of_its_element": {"Ca 3d": 0.5, "Zn 3d": 0.006, "Al 3p": 0.71}}, "structure": {"cell": {"a": 4.575, "b": 3.984, "c": 11.713}, "sites": [["Ca", "2a", 0, 0, 0], ["Ca", "2b", 0.5, 0, 0.2976], ["Zn", "2a", 0, 0, 0.7063], ["Al", "2b", 0.5, 0, 0.5877]], "relaxed_in": "r²SCAN", "starting_structure": "a calculated one from the Alexandria database"}, "ground_state": {"method": "r²SCAN", "program": "our DFT code", "energy_above_hull_meV_per_atom": 43, "magnetic_order": "none"}, "notes_on_the_results": {"notes": ["Within 1.5 eV of the Fermi level the density of states, per eV and atom and averaged over about 0.1 eV, is highest (0.86) at −0.25 eV. Within 1.5 eV of the Fermi level it is lowest (0.42) at the lower end of that range."]}, "run_times": {"this_property": ["Our DFT code, r²SCAN single point with density of states, 2 runs (4 atoms, 800 k-points, 4,046-point k-mesh for the density of states): 20 to 24 s each on 16 vCPUs (AMD EPYC).", "Of these, the runs added for the analysis of the shells (methods run: r²SCAN) used 5.3 vCPU-minutes.", "Of these, the runs added for the analysis of the Fermi level (methods run: r²SCAN) used 6.4 vCPU-minutes.", "A calculation may also rest on runs that weren't added for it."]}}